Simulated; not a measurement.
{"formula": "ZrCo5Ga7", "space_group": "Imm2", "property": "orbital make-up of the electronic states", "method": {"name": "r²SCAN, with Löwdin's projections of the states", "program": "our DFT code", "known_error": "In our tests on 61 crystals, our DFT code and VASP agreed within 0.05 eV on a centre and 1 point on a share nine times in ten, but another choice of orbitals often changes a share by 10 to 60% of itself, and typically moves a centre by 0.1 eV, or by 0.3 for an early metal's d and 0.7 for a metal's p."}, "notes": ["Our DFT code projects the states on free atoms' orbitals, made orthogonal by Löwdin's method, and our own script averages over energy, so counts and shares are approximate.", "A shell's centre is the mean energy of the middle 80% of its filled states, over all its element's atoms, and its marks are the means around their 10% and 90% points. Its count includes its share of the bonds, so a formally empty shell has one too.", "Energies are from the Fermi level, and states are counted down to −12 eV, or −17 for Zr 4d, Ga 4s and Ga 4p. A shell may have gaps between its marks, so its centre is a mean and needn't be a level. Weight in a distant band can pull a mark far out, and the centre too.", "Densities of states are of both spins, and are converged to about 5%, except beside narrow peaks and in dips. Those at the Fermi level are averaged over about 0.1 eV, so beside a steep edge they take in its tail.", "The rest of the states lies in shells that aren't named, such as most elements' outer s, or in no orbital, as between the atoms. Most metals' empty p shells aren't projected on, so their neighbours' counts and shares take in part of that weight.", "The remaining notes are on the crystal's structure and ground state.", "r²SCAN puts the magnetic metals Cr, Fe and Co too low in energy beside many of their compounds, so one that has been made can seem unstable, most of all where that element is among its competing phases.", "r²SCAN can give a metal moments that are too large, or that the real one lacks, and can choose the wrong order."], "values": {"filled_shells": {"Zr 4d": {"electrons_per_atom": 3.1, "centre_eV": -2.59, "lower_mark_eV": -6.7, "upper_mark_eV": -0.5}, "Co 3d": {"electrons_per_atom": 7.8, "centre_eV": -2.39, "lower_mark_eV": -4.3, "upper_mark_eV": -0.7}, "Ga 4s": {"electrons_per_atom": 1.1, "centre_eV": -7.14, "lower_mark_eV": -10.8, "upper_mark_eV": -2.8}, "Ga 4p": {"electrons_per_atom": 2.3, "centre_eV": -4.28, "lower_mark_eV": -9.1, "upper_mark_eV": -1.1}}, "states_at_the_fermi_level_per_eV_per_atom": 0.48, "mean_states_per_eV_per_atom_in_ranges_from_the_fermi_level": {"−1.5 to 0 eV": 0.69, "−0.3 to 0 eV": 0.5, "0 to 0.3 eV": 0.53, "0 to 1.5 eV": 0.55}, "shares_at_the_fermi_level_percent": {"Co 3d": 62, "Ga 4p": 18, "Zr 4d": 12, "Ga 4s": 4, "the rest": 3}, "states_at_the_fermi_level_per_eV_per_atom_of_its_element": {"Zr 4d": 0.78, "Co 3d": 0.78, "Ga 4s": 0.033, "Ga 4p": 0.16}}, "structure": {"cell": {"a": 4.918, "b": 8.563, "c": 8.37}, "sites": [["Zr", "2a", 0, 0, 0], ["Co", "2b", 0, 0.5, 0.2728], ["Co", "8e", 0.2443, 0.2568, 0.7515], ["Ga", "2a", 0, 0, 0.3509], ["Ga", "2a", 0, 0, 0.6654], ["Ga", "2b", 0, 0.5, 0.7306], ["Ga", "4d", 0, 0.3062, 0.4917], ["Ga", "4d", 0, 0.3423, 0.0156]], "relaxed_in": "r²SCAN", "starting_structure": "a calculated one from the Alexandria database"}, "ground_state": {"method": "r²SCAN", "program": "our DFT code", "energy_above_hull_meV_per_atom": 45, "magnetic_order": "ferromagnetic"}, "notes_on_the_results": {"notes": ["Within 1.5 eV of the Fermi level the density of states, per eV and atom and averaged over about 0.1 eV, is highest (0.97) at −1.40 eV. Within 1.5 eV of the Fermi level it is lowest (0.36) at the upper end of that range."]}, "run_times": {"this_property": ["Our DFT code, r²SCAN single point with density of states (13 atoms, 8×8×8 k-mesh, 16×16×16 k-mesh for the density of states, spin-polarised): 5.4 min on 16 vCPUs (AMD EPYC)."]}}